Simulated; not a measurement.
{"formula": "Tl3IrF6", "space_group": "Immm", "property": "Mössbauer parameters", "of": {"nucleus": "193Ir"}, "method": {"name": "r²SCAN", "program": "dft", "known_error": "These runs use's own PAW data, which differ from the ground state's."}, "notes": ["Spin–orbit coupling is left out, which can move the gradients at and beside Tl and Ir. In our tests it moved some heavy elements' by next to nothing, and Bi's in Bi₂Se₃ by over half.", "The remaining notes are on the crystal's structure and ground state.", "In our tests on compounds of Rh, Ir, Pd, Pt or Au with oxygen or a halogen, the gap in r²SCAN was typically 30 to 50% narrower than HSE06's, which may itself be too wide.", "With spin–orbit coupling a gap in r²SCAN is usually too narrow, so it needn't be nearer the real one than the gap without."], "values": {"sites": {"Ir": {"isomer_shift_mm_per_s": -3.02, "quadrupole_splitting_mm_per_s": 0.79, "Vzz_1e21_V_per_m2": 4.93, "asymmetry": 0.49, "Vzz_axis": "along a"}}}, "structure": {"cell": {"a": 5.967, "b": 7.095, "c": 9.29}, "sites": [["Tl", "2a", 0, 0, 0], ["Tl", "4j", 0.5, 0, 0.2895], ["Ir", "2c", 0.5, 0.5, 0], ["F", "4i", 0, 0, 0.2834], ["F", "8n", 0.246, 0.3131, 0]], "relaxed_in": "r²SCAN", "starting_structure": "a calculated one, made by putting other elements into a structure from the Materials Project or the Crystallography Open Database and relaxing it with the learned potential PET-OMat"}, "ground_state": {"method": "r²SCAN", "program": "dft", "energy_above_hull_meV_per_atom": 39, "magnetic_order": "none"}, "notes_on_the_results": {"notes": ["The parameters are for atoms at rest. Velocities are for the γ ray of 73 keV. The splitting has the sign of eQVzz, for the ground level's tabulated quadrupole moment Q of +751 mb (Stone, IAEA, INDC(NDS)-0833, 2021).", "By Löwdin's projections in the DFT code, Ir's d orbitals hold 7.17 electrons, and dxy + dx²−y² − (dxz + dyz)/2 − dz² is +0.15, with z along the axis of Vzz. These counts move charge from anions to cations, so they compare only between sites with like neighbours, and to about 0.03 electron. A positive imbalance makes Vzz more positive, but uneven p orbitals, which aren't counted, often outweigh it.", "The isomer shift is against Ir metal, from the density at the nucleus by a straight line that is fitted to the measured shifts of 7 sites. So few sites make the known error itself unsure, and five of them are complex ions, which we calculated in salts of our own choice."]}, "run_times": {"this_property": ["r²SCAN single point with electric field gradients (10 atoms, 192 k-points): 14 s on 4 vCPUs (Intel Xeon).", "r²SCAN single point (10 atoms, 192 k-points): 25 s on 4 vCPUs (Intel Xeon).", "Together these used 2.6 vCPU-minutes."]}}